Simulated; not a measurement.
{"step": "AlH(N(CH3)2)2* → Al(N(CH3)2)2* + H*", "face": "RuAl(110)", "about": "Part of a network of reactions for the thermal atomic layer deposition of RuAl on itself. The slab was cut from the crystal at rev-vdW-DF2's lattice (a = 2.993 Å), and is 6.3 Å thick, with its lowest 50% of atoms held and Al and Ru outermost. In rev-vdW-DF2 its surface energy is 42% above that of the lowest face that was tried, (100), at chemical potentials midway between those of the film's equilibria with its two neighbouring solids. In rev-vdW-DF2's tests of this slab with Cl, CO and an adatom, a finer k-mesh than the energies' moved an energy of adsorption by up to 0.007 eV (0.4%), a wider cell (where the site was the same) by 0.01 eV (0.6%), and more held layers by 0.05 eV (2.7%), where the percentages are of those energies' mean size. The clean slab has no moment in rev-vdW-DF2, but r²SCAN+rVV10 has a magnetic state that is 1 meV an atom lower, which isn't used.", "method": "Plane-wave PAW DFT in our DFT code. rev-vdW-DF2 made the structures and vibrations, from starts that learned potentials proposed, and r²SCAN+rVV10, optB88-vdW and RPBE are single points on those structures. optB88-vdW is close kin to rev-vdW-DF2, so their agreement shows little, and RPBE has no dispersion, so it binds large fragments too weakly. A star marks what is adsorbed. Each fragment is alone in its cell on a clean face, where a film that grows is crowded and rough. Energies are electronic, with no zero-point energy unless they say so. The slab is Al32Ru32, with its lowest 32 atoms held, in a cell of 1.01 nm² by 25 Å, with a dipole correction. Its k-mesh is 2×2 shifted for structures and 3×3 for energies, which are extrapolated from a Gaussian smearing of 0.2 eV. Each energy had a search for lower electronic states. rev-vdW-DF2's also tested for a magnet, and the other methods have spin only where it found one. Wavenumbers are with the slab held still, so by the reduced mass the stretch of a bond to one of its atoms is too low, by up to about half where that atom is much the lighter. Reactants and products are each at their lowest found, and apart, from runs that aren't among those timed here. Free molecules and solids were relaxed in rev-vdW-DF2 too, in cells and meshes of their own, and each method has one cutoff for them and the slab. Atoms count as bonded within 1.22 times the sum of their covalent radii plus 0.1 Å, and hollows of different stacking aren't told apart.", "search": "The learned potential PET-MAD began 18 scans and 40 guesses with the bonds half made, and refined the lowest, which it also tried at 24 other places. Another learned potential climbed from 32 copies of the lowest tops. DFT tried 4 of the lowest paths, and a lower one may exist. Moves between sites and conformers are taken to be faster than the step. One calculator jumped between all these structures, which is the likely cause of any warning on its trajectory's energy.", "known_errors": ["Against 15 barriers of small molecules on Ru, Rh, Ir and NiAl, derived from measurements (three are those of functionals that match molecular beams, one of them RPBE), the mean absolute error was 0.41 eV (46% of the mean size) in rev-vdW-DF2, 0.50 (55%) in r²SCAN+rVV10, 0.35 (39%) in optB88-vdW and 0.16 (18%) in RPBE. On average rev-vdW-DF2 put the 7 from the gas 0.56 eV (77%) too low, the 5 splittings on the surface 0.29 eV (31%) too low and the 3 recombinations 0.28 eV (22%) too high. In rev-vdW-DF2, 29 differences between them of over 0.2 eV (0.87 on average) were 58% off, and 86% had the right sign. So rev-vdW-DF2 missed our pass mark (0.2 eV and 25%, with differences under 50% off and 85% right in sign). RPBE met it. Trends between faces are barely tested. No measured case had a halogen, a precursor or a large ligand, or was on Mo or a silicide.", "In all 26 whole reactions that were checked against tabulated enthalpies (of metal halides, carbonyls and RuO₄), all four methods put the way from the gaseous precursor to the film too far uphill, by a mean 1.6 to 1.9 eV a molecule (47% to 57% of the mean size). Their spread doesn't show this error, and how it's shared among the steps is unknown.", "A random 162 steps were searched again on PET-MAD alone, about three times as hard and from another seed. In rev-vdW-DF2 its top was over 0.1 eV lower (about 14% of a typical barrier) in 24, and that much higher in 11. Only 10 of the lower ones were converged saddles that lead to the products, and those were at most 0.5 eV lower.", "As a test of the program alone, VASP made r²SCAN+rVV10 single points on the same structures for 1099 steps of smaller fragments without spin. Its barriers differed from our DFT code's by a mean 0.004 eV (0.6% of their mean size), and by at most 0.03."], "outcome": "The top is a saddle that was converged on DFT's forces, with a negative curvature along its mode. DFT relaxations from its two sides gave the structures before and after it. Those could stop at 0.05 eV/Å, so either may be a shelf and no true minimum.", "top_above_the_reactants_eV": {"rev-vdW-DF2": 0.13, "r²SCAN+rVV10": 0.14, "optB88-vdW": 0.16, "RPBE": 0.14, "range": "0.03 eV, 21% of their mean size (0.03 eV without RPBE)"}, "top_above_the_free_molecule_eV": {"rev-vdW-DF2": -3.35, "r²SCAN+rVV10": -3.78, "optB88-vdW": -3.24, "RPBE": -1.64, "range": "2.14 eV, 71% of their mean size (0.54 eV without RPBE)", "signs": "agree"}, "reaction_energy_eV": {"rev-vdW-DF2": 0.21, "r²SCAN+rVV10": 0.22, "optB88-vdW": 0.25, "RPBE": 0.24, "range": "0.04 eV, 17% of their mean size (0.04 eV without RPBE)", "signs": "agree"}, "rates": {"about": "By transition-state theory, at kT/h over the highest in free energy of the top and the two sides, with no tunnelling, diffusion or count of equivalent paths. Where two fragments meet, a constant is per site, and is to be multiplied by both coverages. The adsorbate's atoms vibrate harmonically on a rigid slab, with imaginary modes and those under 50 cm⁻¹ raised to that, which understates the entropy of what is loosely bound.", "°C": [200, 300, 400], "forward": {"rev-vdW-DF2_zero_point_change_to_the_top_eV": -0.05, "rev-vdW-DF2_prefactor_over_the_top_at_300_°C_per_s": "1.5e+13", "log10_rate_constant_per_s": {"rev-vdW-DF2": [10.9, 11.3, 11.6], "r²SCAN+rVV10": [10.8, 11.2, 11.6], "optB88-vdW": [10.4, 11.0, 11.3], "RPBE": [10.6, 11.1, 11.5], "range": [0.5, 0.3, 0.3], "range_without_RPBE": [0.5, 0.3, 0.3]}}, "backward": "In every method its free energy only falls, so it's at the theory's ceiling of kT/h, about 1e13 per s.", "from_the_gas": {"about": "Of an ideal gas that is trapped at every collision, and then either leaves or takes this step, on 15 sites a nm².", "collisions_per_site_and_s_at_10_Pa": [7500.0, 6800.0, 6300.0], "log10_chance_per_collision": {"rev-vdW-DF2": [0.0, 0.0, 0.0], "r²SCAN+rVV10": [0.0, 0.0, 0.0], "optB88-vdW": [0.0, 0.0, 0.0], "RPBE": [0.0, 0.0, 0.0], "range": [0.0, 0.0, 0.0], "range_without_RPBE": [0.0, 0.0, 0.0]}}}, "in_rev-vdW-DF2": {"apart": {"AlH(N(CH3)2)2*": "Al to 1 Al and 2 Ru; N to 1 Ru; H to 1 Ru", "Al(N(CH3)2)2*": "Al to 1 Al and 2 Ru; N to 1 Ru", "H*": "H to 2 Ru"}, "along_the_path": {"before": {"eV_against_the_top_on_the_structures_mesh": -0.14, "parting_Al1–H20_Å": 1.83, "bonded": "Al to 1 Al and 2 Ru; N to 1 Ru; H to 1 Ru"}, "top": {"eV_against_the_top_on_the_structures_mesh": 0.0, "parting_Al1–H20_Å": 2.48, "bonded": "Al to 1 Al and 2 Ru; N to 1 Ru; H to 1 Ru"}, "after": {"eV_against_the_top_on_the_structures_mesh": -0.08, "parting_Al1–H20_Å": 3.02, "bonded": "Al to 1 Al and 2 Ru; N to 1 Ru; H to 2 Ru"}}, "at_the_top": {"bonds_to_the_slab_Å": {"Al1–Ru(s)": [2.46, 2.61], "Al1–Al(s)": [2.67], "N6–Ru(s)": [2.33], "H20–Ru(s)": [1.67]}, "own_bonds_Å": {"Al1–N6": 1.9, "C2–N6": 1.47, "N6–C7": 1.47, "C11–H12": 1.16, "Al1–N15": 1.89, "C11–N15": 1.44, "N15–C16": 1.42, "C16–H19": 1.18}, "bader_charge_e": 0.39, "bader_charges_e": {"Al1": 2.0, "C2": 0.3, "N6": -1.28, "C7": 0.32, "C11": 0.34, "N15": -1.34, "C16": 0.36}, "work_function_eV": {"clean": 4.91, "with_it": 3.94}, "d_band_centre_of_the_bonded_atoms_when_clean_eV": -0.83, "largest_move_of_a_slab_atom_Å": 0.2, "wavenumbers_cm-1": "438i 69 85 98 128 161 172 179 185 219 229 237 270 287 297 313 323 359 381 412 434 548 591 916 936 984 1010 1047 1056 1073 1104 1123 1142 1194 1202 1288 1313 1330 1362 1382 1407 1408 1416 1425 1429 1443 1451 1711 2135 2314 2852 2871 2907 2922 2924 2927 2962 3017 3038 3067", "structure_Å": "Al1 0.00 0.00 2.05; C2 -1.19 2.43 2.96; H3 -1.21 2.36 4.06; H4 -2.07 1.90 2.57; H5 -1.29 3.50 2.68; N6 0.07 1.86 2.45; C7 1.17 2.55 3.15; H8 1.10 3.64 2.98; H9 2.14 2.22 2.77; H10 1.12 2.36 4.24; C11 2.63 -0.61 3.12; H12 3.19 -0.74 2.11; H13 2.73 0.44 3.39; H14 3.20 -1.23 3.84; N15 1.26 -1.03 3.01; C16 1.17 -2.44 2.91; H17 1.76 -2.96 3.68; H18 0.14 -2.81 2.91; H19 1.64 -2.84 1.90; H20 -1.67 -1.74 1.50; Al(s) 1.32 -0.76 -0.14; Ru(s) -1.31 -0.84 0.14; Ru(s) 0.47 1.73 0.15"}}, "notes": ["No barrier was sought between the gas and its adsorbed state.", "In rev-vdW-DF2, r²SCAN+rVV10, optB88-vdW, RPBE the top lies below the reactants or the products, so the barrier is only the rise to the higher of those."], "run_times": ["a search for a fragment's poses with the learned potential PET-MAD (84 atoms): 534 s on 16 vCPUs (AMD EPYC).", "a search for a step's saddles with the learned potential PET-MAD (84 atoms): 421 s on 16 vCPUs (AMD EPYC).", "rev-vdW-DF2 search for a saddle and its ends in our DFT code, with the learned potential PET-MAD choosing the steps, 2 runs (84 atoms): 502 to 639 s each on 16 vCPUs (AMD EPYC, Intel Xeon).", "rev-vdW-DF2 relaxation of a slab in our DFT code (64 atoms): 22 s on 16 vCPUs (AMD EPYC).", "rev-vdW-DF2 single point on a slab in our DFT code, with a search for lower electronic states, 3 runs (64 to 84 atoms): 15 to 615 s each on 16 vCPUs (AMD EPYC, Intel Xeon).", "r²SCAN+rVV10 single point on a slab in our DFT code, with a search for lower electronic states, 2 runs (64 to 84 atoms): 89 to 202 s each on 16 vCPUs (AMD EPYC, Intel Xeon).", "optB88-vdW single point on a slab in our DFT code, with a search for lower electronic states, 2 runs (64 to 84 atoms): 29 to 36 s each on 16 vCPUs (AMD EPYC).", "RPBE single point on a slab in our DFT code, with a search for lower electronic states, 2 runs (64 to 84 atoms): 24 to 67 s each on 16 vCPUs (AMD EPYC, Intel Xeon).", "searches for saddles and their ends with a learned potential, and not DFT (84 atoms): 7 s on one shared H100.", "rev-vdW-DF2 force constants of an adsorbate by finite differences in our DFT code, 4 runs (84 atoms): 357 to 1,041 s each on 16 vCPUs (AMD EPYC, Intel Xeon)."]}